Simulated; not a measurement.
{"formula": "Li6FeF8", "space_group": "Immm", "property": "refractive index and optical absorption", "method": {"name": "r²SCAN+U by independent particles, moved to HSE06's gap, without excitons, local fields, phonons or spin–orbit coupling", "program": "dft", "known_error": "We have no test on magnets, and in our tests on 54 other crystals with direct gaps over 1.2 eV, it missed the refractive index measured below the gap by 3% on average."}, "notes": ["In a magnet one shift for all transitions is crude, and those within an ion's own shell, which colour many such crystals, are missing.", "The onsets share the error of HSE06's gap. In our tests on 44 magnetic insulators of 3d metals, HSE06 missed the measured gap, mostly an edge of absorption, by 0.7 eV on average, and was usually too wide.", "The remaining notes are on the crystal's structure and ground state.", "In our tests on five chlorides and bromides, the gap in r²SCAN with a U was up to 1.5 eV too narrow. We have tested no fluoride, whose gap may be several eV too narrow.", "r²SCAN+U can choose the wrong magnetic order, or give one to a crystal that really has none.", "With a U, an order of the d orbitals can distort a crystal far more than it really does."], "values": {"refractive_index_at_long_wavelengths": 1.43, "electronic_permittivity": 2.04, "refractive_index_at_589_nm": 1.43, "refractive_index_at_589_nm_by_polarisation": {"along a": 1.44, "along b": 1.43, "along c": 1.43}, "abbe_number": 96, "onset_of_direct_absorption_at_1_per_μm_eV": 7.14, "onset_above_band_gap_eV": 2.95, "onset_of_direct_absorption_at_10_per_μm_eV": 8.95, "direct_absorption_at_589_nm_per_μm": 0, "efficiency_of_an_ideal_solar_cell_0.5_μm_thick_by_direct_absorption_percent": 0.0}, "structure": {"cell": {"a": 5.764, "b": 5.806, "c": 8.244}, "sites": [["Li", "2a", 0, 0, 0], ["Li", "2c", 0.5, 0.5, 0], ["Li", "8k", 0.25, 0.25, 0.25], ["Fe", "2b", 0, 0.5, 0.5], ["F", "4i", 0, 0, 0.2476], ["F", "4j", 0.5, 0, 0.2479], ["F", "8n", 0.2573, 0.2485, 0]], "relaxed_in": "r²SCAN+U (U = 2.5 eV on Fe)", "starting_structure": "a guess, made by putting other elements into a known structure and scaling its cell"}, "ground_state": {"method": "r²SCAN+U", "program": "dft", "energy_above_hull_meV_per_atom": 66, "magnetic_order": "antiferromagnetic"}, "notes_on_the_results": {"notes": ["Every transition is moved up by 0.79 eV, which makes the least direct gap 4.20 eV, as in HSE06. That is also its band gap, to within 0.02 eV.", "The transition across r²SCAN+U's least direct gap is forbidden or nearly so: its Kane energy 2|p|²/m is under 0.01 eV. No transition at that point up to 3.0 eV higher has a mean Kane energy of 1 eV.", "Direct absorption that is under 1 per μm, but can still matter in a thick piece, begins at the least direct gap of 4.20 eV.", "Some polarisation reaches 1 per μm at 6.99 eV, and each has done so by 7.15 eV. But they don't all reach it at once until 8.49 eV. By axis, it is first reached at 7.14 eV along a, 7.13 eV along b and 6.99 eV along c.", "Up to 11 eV, the mean ε₂, smoothed by 0.1 eV, has a peak of 0.46 at 9.2 eV.", "The remaining notes are on the crystal's structure and ground state.", "The crystal's structure is within 0.1 Å of space group Fm-3m.", "The crystal's relaxation began in space group Fm-3m with 15 atoms in the primitive cell, and didn't keep that symmetry."]}, "run_times": {"this_property": ["HSE06 single point with band energies (30 atoms, 30 k-points, bands at 4 k-points, spin-polarised): 74 s on 16 vCPUs (Intel Xeon).", "r²SCAN+U single point with independent-particle optics (30 atoms, 192 k-points, 170 bands, k·p interpolation between the k-points, spin-polarised): 97 s on 16 vCPUs (Intel Xeon).", "r²SCAN+U single point with independent-particle optics (30 atoms, 192 k-points, 1 k-point for the optics, 52 empty bands, spin-polarised): 80 s on 16 vCPUs (Intel Xeon).", "Together these used 67 vCPU-minutes."]}}